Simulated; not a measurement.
{"formula": "KTcF6", "space_group": "P312", "property": "magnetic ground state among collinear orders", "method": {"name": "r²SCAN", "program": "dft", "known_error": "On insulators without a U in our tests, it told rightly whether a magnet has a net moment or is an antiferromagnet in 124 of 135, missed measured ordered moments by 0.4 μB on average, and gave an order to 9 of 22 that really have none. Its competing phases and elements may have used any of our builds. Put on one zero, their energies agreed within 0.13 meV per atom in nine of ten, but about one magnetic run in fifty ended in another state."}, "notes": ["The moments are spins alone, and a site's is that within a sphere whose radius is about 0.4 of its atom's shortest bond. That holds only a third to three quarters of a 4d or 5d ion's spin."], "caution": "Some of these results are doubtful; see the notes after them.", "values": {"magnetic_order": "ferromagnetic", "kind_of_order_is_decided_in_this_method": false, "net_moment_μB_per_formula_unit": 2.0, "magnetisation_T": 0.16, "site_moments_μB": {"Tc": 1.1, "F": 0.05}, "list_of_orders": [{"order": "spins opposed in none of the Tc–Tc pairs at 5.53 Å and all at 5.61 Å", "energy_meV_per_magnetic_atom": -0.1}, {"order": "parallel spins", "energy_meV_per_magnetic_atom": 0}, {"order": "spins opposed in 2/3 of the Tc–Tc pairs at 5.53 Å and all at 5.61 Å", "energy_meV_per_magnetic_atom": 0.1}, {"order": "spins opposed in 2/3 of the Tc–Tc pairs at 5.53 Å and none at 5.61 Å", "energy_meV_per_magnetic_atom": 0.2}]}, "structure": {"cell": {"a": 5.534, "c": 5.611}, "sites": [["K", "1a", 0, 0, 0], ["Tc", "1d", "1/3", "2/3", 0.5], ["F", "6l", 0.0603, 0.394, 0.3014]], "relaxed_in": "r²SCAN", "starting_structure": "a calculated one from the Alexandria database"}, "ground_state": {"method": "r²SCAN", "program": "dft", "energy_above_hull_meV_per_atom": 22}, "notes_on_the_results": {"notes": ["By their coarse meshes of k-points, the list's energies can be several meV off.", "The lowest orders that were compared lie within 1 meV per magnetic atom of each other, so in this method the crystal would order only below about 10 K, if at all, unless other pairs of spins couple more strongly.", "The crystal lies 22 meV per atom above another structure of this formula, one from our own calculations in space group R-3.", "The magnetic order is undecided, since the lowest states are too close to rank with confidence. One of them has opposed spins and no net moment, and the values are for another.", "No state is clearly lower than this one, of those found from five collinear starts. The list's distances and energies, per Tc, are from rougher runs with fewer k-points, on the structure relaxed from parallel spins. With the full k-points, and relaxed only where that promised a gain, the best other state lies 0.1 meV per Tc lower. That is so slight that parallel spins are shown by convention. The gap depends on the order: in r²SCAN and on the same k-points, another state, with opposed spins and no net moment, has a gap that is 0.07 eV wider. The list leaves out the state without moments, which lies at +1085.", "Without a U, the gap in r²SCAN of a compound with moments on an open d shell can be several times too narrow."]}}